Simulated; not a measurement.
{"formula": "ZrPt2Cu", "space_group": "Pmmn", "property": "optical response and colour of a metal", "method": {"name": "r²SCAN", "program": "dft", "known_error": "In our tests on 21 metals, its reflectance near 633 nm missed the measured one by 4 percentage points in the median, but by 19 to 28 in copper, TiN and AuAl₂, and in an earlier test by 38 in VN."}, "notes": ["The spectrum is that of independent particles, without local fields or spin–orbit coupling. The free electrons' damping isn't calculated, but taken as 0.1 eV. The transitions between bands are smeared by 0.1 eV, and their lifetimes, which would smooth peaks and dips, are left out.", "A reflectance is a flat surface's at normal incidence, and the colour is that of its mirror reflection in daylight. They and ε are means over polarisations. The film is free-standing and has that mean ε, and the sunlight is AM1.5G. The sphere is far smaller than the wavelength, and a value for a range is a mean over photon energy.", "r²SCAN puts the filled d bands of Cu too high, so any transitions from them begin too low, in a true metal by some tenths of an eV.", "The lowest plasmon is taken as the first energy at which ε₁ rises through zero with an ε₂ under 2, or under 5 if that zero is sharp. The strongest peak of energy loss can lie far higher. Over 8 eV ε₁ often grazes zero, so the plasmon can be many eV wide, and another zero could have counted. Its energy hasn't been tested against measurement."], "structure": {"origin_choice": 2, "cell": {"a": 4.59, "b": 5.587, "c": 4.903}, "sites": [["Zr", "2a", 0.25, 0.25, 0.1586], ["Pt", "4e", 0.25, 0.001, 0.677], ["Cu", "2b", 0.25, 0.75, 0.1926]], "relaxed_in": "r²SCAN", "starting_structure": "a calculated one from the Alexandria database"}, "values": {"unscreened_plasma_energy_of_free_electrons_eV": 4.95, "least_unscreened_plasma_energy_over_polarisations_eV": 3.47, "polarisation_of_plasmon_and_onset": "along a", "lowest_plasmon_eV": 13.43, "interband_onset_eV": null, "reflectance_percent": {"450 nm": 52, "550 nm": 55, "633 nm": 56, "650 nm": 56}, "permittivity_at_633_nm": {"ε1": 5.1, "ε2": 24}, "interband_ε2": {"0.5 eV": 22, "0.75 eV": 28, "1 eV": 22, "1.25 eV": 19, "1.5 eV": 22, "2 eV": 23, "3 eV": 19, "5 eV": 12}, "colour_CIELAB": {"L*": 79, "a*": 0, "b*": 3, "C*": 3}, "sunlight_absorbed_by_an_opaque_piece_percent": 44, "daylight_through_a_10_nm_film_percent": 19, "width_of_hyperbolic_range_eV": 0.0, "absorption_of_a_small_sphere_in_water_um2_per_um3": {"400 to 700 nm": 12, "700 to 1350 nm": 4.8}, "mean_interband_ε2_from_800_to_2500_nm": 23}, "ground_state": {"method": "r²SCAN", "program": "dft", "energy_above_hull_meV_per_atom": 0, "magnetic_order": "none"}, "notes_on_the_results": {"notes": ["The free electrons' plasma energy is 4.95 eV (5.8 along a, 5.3 along b and 3.5 along c). The plasmon is given for light polarised along a, where the crystal conducts best. That polarisation's ε₁ first rises through zero at 1.43 eV, but with an ε₂ of 23 that is too damped to count as a plasmon. The lowest zero that is sharp, or has little loss, is the plasmon at 13.43 eV.", "Up to 8 eV, the mean ε₂ of the transitions between bands has local peaks of 28 at 0.8 eV and 25 at 1.8 eV. For light polarised along a, the ε₂ of the transitions between bands is already over 1 at 0.3 eV, the lowest energy that is looked at, so no onset is given. A clear window, in which it stays under 1 just above the plasmon, is looked for only where the plasmon lies under 5 eV.", "At 633 nm, by axis, ε is −4.6 + 19i along a, 1.7 + 33i along b and 18 + 20i along c. Depending on the polarisation, it reflects 58% along a, 60% along b and 49% along c, a contrast of 11 points.", "The absorption of a small sphere of it in water has no strong, clear peak between 0.5 and 5 eV, but rises to 45 μm² per μm³ by 5 eV. The sphere's plasmon needs ε₁ near −3.5 and a small ε₂.", "From 2.69 eV to 5.04 eV, ε₁ is negative for one polarisation and positive for another, and that is the widest of several such stretches. But to count as hyperbolic it has to be larger in size than ε₂ in both, and no such range is 0.05 eV wide. Within that stretch it comes nearest at 4.19 eV, where ε is 4.9 + 12i along a, −5.9 + 15i along b and −0.62 + 11i along c."]}, "run_times": {"this_property": ["r²SCAN single point with independent-particle optics (8 atoms, 490 k-points, 69 empty bands, k·p interpolation between the k-points): 43 min on 4 vCPUs (AMD EPYC)."]}}